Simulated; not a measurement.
{"formula": "Ni8Ir2Ge", "space_group": "C2/m", "property": "orbital make-up of the electronic states", "method": {"name": "r²SCAN, with Löwdin's projections of the states", "program": "our DFT code", "known_error": "In our tests on 61 crystals, our DFT code and VASP agreed within 0.05 eV on a centre and 1 point on a share nine times in ten, but another choice of orbitals often changes a share by 10 to 60% of itself, and typically moves a centre by 0.1 eV, or by 0.3 for an early metal's d and 0.7 for a metal's p."}, "notes": ["Our DFT code projects the states on free atoms' orbitals, made orthogonal by Löwdin's method, and our own script averages over energy, so counts and shares are approximate.", "A shell's centre is the mean energy of the middle 80% of its filled states, over all its element's atoms, and its marks are the means around their 10% and 90% points. Its count includes its share of the bonds, so a formally empty shell has one too.", "Energies are from the Fermi level, and states are counted down to −12 eV, or −17 for Ge 4s and Ge 4p. A shell may have gaps between its marks, so its centre is a mean and needn't be a level. Weight in a distant band can pull a mark far out, and the centre too.", "Densities of states are of both spins, and are converged to about 5%, except beside narrow peaks and in dips. Those at the Fermi level are averaged over about 0.1 eV, so beside a steep edge they take in its tail.", "The rest of the states lies in shells that aren't named, such as most elements' outer s, or in no orbital, as between the atoms. Most metals' empty p shells aren't projected on, so their neighbours' counts and shares take in part of that weight.", "These states are calculated without spin–orbit coupling, which would split Ir 5d.", "The remaining notes are on the crystal's structure and ground state.", "r²SCAN can give a metal moments that are too large, or that the real one lacks, and can choose the wrong order."], "values": {"filled_shells": {"Ni 3d": {"electrons_per_atom": 8.8, "centre_eV": -2.15, "lower_mark_eV": -4.3, "upper_mark_eV": -0.6}, "Ir 5d": {"electrons_per_atom": 8.0, "centre_eV": -3.75, "lower_mark_eV": -6.0, "upper_mark_eV": -0.6}, "Ge 4s": {"electrons_per_atom": 1.5, "centre_eV": -10.06, "lower_mark_eV": -11.6, "upper_mark_eV": -4.6}, "Ge 4p": {"electrons_per_atom": 3.2, "centre_eV": -4.92, "lower_mark_eV": -7.2, "upper_mark_eV": -2.0}}, "states_at_the_fermi_level_per_eV_per_atom": 1.09, "mean_states_per_eV_per_atom_in_ranges_from_the_fermi_level": {"−1.5 to 0 eV": 1.72, "−0.3 to 0 eV": 1.18, "0 to 0.3 eV": 0.94, "0 to 1.5 eV": 0.64}, "shares_at_the_fermi_level_percent": {"Ni 3d": 76, "Ir 5d": 18, "Ge 4p": 1, "the rest": 5}, "states_at_the_fermi_level_per_eV_per_atom_of_its_element": {"Ni 3d": 1.14, "Ir 5d": 1.06, "Ge 4s": 0.055, "Ge 4p": 0.17}}, "structure": {"cell": {"a": 12.872, "b": 3.584, "c": 5.687, "beta": 105.86}, "sites": [["Ni", "4i", 0.0877, 0, 0.4497], ["Ni", "4i", 0.1808, 0, 0.9145], ["Ni", "4i", 0.3672, 0, 0.8221], ["Ni", "4i", 0.4548, 0, 0.2744], ["Ir", "4i", 0.2763, 0, 0.3603], ["Ge", "2a", 0, 0, 0]], "relaxed_in": "r²SCAN", "starting_structure": "a calculated one from the Alexandria database"}, "ground_state": {"method": "r²SCAN", "program": "our DFT code", "energy_above_hull_meV_per_atom": 40, "magnetic_order": "ferromagnetic"}, "notes_on_the_results": {"notes": ["Within 1.5 eV of the Fermi level the density of states, per eV and atom and averaged over about 0.1 eV, is highest (2.27) at −1.30 eV. Within 1.5 eV of the Fermi level it is lowest (0.36) at the upper end of that range."]}, "run_times": {"this_property": ["Our DFT code, r²SCAN single point with density of states (11 atoms, 700 k-points, 4,332-point k-mesh for the density of states, spin-polarised): 4.6 min on 16 vCPUs (AMD EPYC)."]}}